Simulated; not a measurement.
{"formula": "LaTeCl", "space_group": "P4/nmm", "property": "relaxed structure and formation energy", "method": {"name": "r²SCAN+rVV10", "program": "dft", "known_error": "On compounds with a large volume per atom in our tests, it missed measured formation enthalpies by 0.06 eV per atom and volumes by 1.7% on average. Its competing phases and elements may have used any of our builds. Put on one zero, their energies agreed within 0.13 meV per atom in nine of ten, but about one magnetic run in fifty ended in another state."}, "notes": ["A learned potential took the relaxation's first steps, and DFT finished it. No distortion of lower symmetry was looked for, except any that an order of spins or orbitals brings, so the crystal may be unstable against one.", "The values with spin–orbit coupling rest on a further run, with no atom moved. All the others leave it out.", "The hull is built from a list of measured and predicted phases of these elements, in the same method. Most of those were relaxed by a learned potential and then loosely by DFT, which in a few left the potential's cell as it was.", "The formation energy is relative to double hcp La, trigonal Te and Cl₂ molecules.", "With spin–orbit coupling a gap in r²SCAN+rVV10 is usually too narrow, so it needn't be nearer the real one than the gap without."], "caution": "Some of these results are doubtful; see the notes after them.", "values": {"formation_energy_eV_per_atom": -2.363, "energy_above_hull_meV_per_atom": 0, "cohesive_energy_eV_per_atom": 5.05, "band_gap_eV": 0.9, "gap_is_direct": true, "least_direct_gap_eV": 0.9, "density_g_per_cm3": 5.89, "volume_Å3_per_atom": 28.37, "magnetic_order": "none", "formation_energy_with_spin_orbit_eV_per_atom": -2.36, "band_gap_with_spin_orbit_eV": 0.66, "least_direct_gap_with_spin_orbit_eV": 0.66, "dimensions_of_bonding": 3, "is_polar": false, "nearest_neighbours_Å": {"La–Cl": 3.02, "La–Te": 3.29}, "neighbours": {"La": "4 Cl at 3.02 Å and 5 Te (1 at 3.29 and 4 at 3.36 Å)", "Te": "5 La (1 at 3.29 and 4 at 3.36 Å)", "Cl": "4 La at 3.02 Å"}, "lowest_mixture_of_other_formulas": [{"formula": "La3Te4Cl", "space_group": "Pnma", "share_of_atoms": 0.667, "formation_energy_eV_per_atom": -2.073, "structure_is_by_analogy": true}, {"formula": "LaCl3", "space_group": "P6_3/m", "share_of_atoms": 0.333, "formation_energy_eV_per_atom": -2.871, "structure_is_from": "the Materials Project"}], "energy_above_that_mixture_meV_per_atom": -24}, "structure": {"origin_choice": 2, "cell": {"a": 4.535, "c": 8.274}, "sites": [["La", "2c", 0.25, 0.25, 0.241], ["Te", "2c", 0.25, 0.25, 0.6389], ["Cl", "2a", 0.75, 0.25, 0]], "relaxed_in": "r²SCAN+rVV10", "before_relaxation": {"source": "a calculated one from the Materials Project", "space_group": "P4/nmm", "origin_choice": 2, "cell": {"a": 4.555, "c": 8.32}, "sites": [["La", "2c", 0.25, 0.25, 0.2409], ["Te", "2c", 0.25, 0.25, 0.6381], ["Cl", "2a", 0.75, 0.25, 0]]}}, "notes_on_the_results": {"notes": ["Through its 5 Te and 4 Cl, La shares faces with 4 La, edges with 8 La, and corners with 4 La.", "Another structure of this formula, one from the Materials Project in space group Pnma, lies 3 meV per atom below the crystal, which counts as a tie, and has nearly the same volume.", "The relaxed crystal is itself among the listed phases, one from the Materials Project, and the Materials Project or the COD lists a sample in its space group.", "No moments survive from a start with parallel spins.", "The band gap is direct, at Γ.", "At its size, the gap in r²SCAN+rVV10 is typically 20 to 40% too narrow, by our tests, and can be under half the real one."]}, "run_times": {"relaxation_and_ground_state": ["r²SCAN+rVV10 single point, 4 runs (6 atoms): from 7 s (64 k-points) to 11 s (75 k-points, spin-polarised) on 4 vCPUs (AMD EPYC), summing to 36 s.", "r²SCAN+rVV10 relaxation (6 atoms, 100 k-points, 6 steps): 15 s on 4 vCPUs (AMD EPYC).", "r²SCAN+rVV10 single point with band energies, 2 runs (6 atoms, 128 k-points): 8 s (bands at 3 k-points) and 15 s (bands at 91 k-points) on 4 vCPUs (AMD EPYC).", "r²SCAN+rVV10+SOC single point with band energies (6 atoms, 64 k-points, bands at 8 k-points): 17 s on 4 vCPUs (AMD EPYC).", "r²SCAN+rVV10+SOC single point with band energies (6 atoms, 64 k-points, with a search for the band edges over many further k-points): 12 s on 16 vCPUs (AMD EPYC).", "Together these used 9.3 vCPU-minutes."]}}